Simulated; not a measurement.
{"title": "First ligand exchange, on chlorinated α-Al₂O₃(0001), with 5.1 terminal Cl and 5.1 bridging OH per nm²: MgCp₂ binds at O–H and loses Cp as CpH", "sort": "first ligand exchange", "process": "Steps of this sort occur in a precursor's half-cycle of atomic layer deposition. These molecules and this surface are one of many combinations that were calculated for comparison, and need not be a working process.", "equation": "O–H* + MgCp₂ → O–Mg(C₅H₅)* + CpH", "notation": "A star marks what is bound to the surface. Cp is cyclopentadienyl.", "surface": "chlorinated α-Al₂O₃(0001), with 5.1 terminal Cl and 5.1 bridging OH per nm²", "molecules": ["MgCp₂, bis(cyclopentadienyl)magnesium", "CpH, cyclopentadiene"], "series": [{"series": "on several surfaces: MgCp₂ binds at X–H and loses Cp as CpH", "what_changes": "the surface", "here": "chlorinated α-Al₂O₃(0001), with 5.1 terminal Cl and 5.1 bridging OH per nm²"}], "method": {"slab": "The slab was cut from the bulk crystal, with 4 Al–O₃–Al layers, of which the lowest is held. One HCl was split at each outer Al. Its back has the same ending, which is held too. The cell has r²SCAN+rVV10's own lattice constants. For this record DFT relaxed all but the 49 held atoms of the slab's 168 (Al₅₆H₁₄O₈₄Cl₁₄), in a periodic cell of 12.58 by 12.58 Å at 120° (1.37 nm²) that is 30 Å high.", "dft": "Plane-wave PAW DFT in our DFT code, with a cutoff of 540 eV (around which the plane waves fade out), the Γ point alone, Gaussian smearing of 0.01 eV and a dipole correction. Each gas is one molecule in a box, at the same cutoff. Structures were converged on r²SCAN+rVV10's own forces, to 0.03 eV/Å unless a doubt says otherwise, by our optimiser, in which a learned potential only chooses the next point. Each energy is then a single point with a search for lower electronic states, magnetic ones included. The values in HSE06-D3(BJ), rev-vdW-DF2, RPBE and ωB97M-V are such single points on r²SCAN+rVV10's structures, and not those methods' own minima or saddles. RPBE has no dispersion term, so can put a state that dispersion binds, as it does a large adsorbed molecule, far too high.", "search": "Paths were searched with the potential PET-MAD (PET-MAD-S 1.6, learned from r²SCAN without spin), with D3(BJ) added. From 12 choices of reacting atoms it relaxed 316 poses with the bonds half made, tried to climb from 50 of them to saddles, and drove the bonds from 78 other starts, and found 3 paths, repeats included. The choices were of these sorts: at an OH bonded to three Al, with that group's own hydrogen; at an O atom bonded to three Al, with the proton of a neighbour, an OH bonded to three Al; at an OH bonded to three Al, with that group's own hydrogen, from a start that also touches an O atom bonded to three Al. A second learned potential made 159 further searches for saddles and relaxed 200 poses of the adsorbed gas. 3 of the lowest paths were then tried in DFT. A path, or another reaction altogether, may exist.", "warnings": "The optimiser's points go through the program's interface for dynamics, which can warn of a trajectory's energy whenever the search jumps to an unrelated structure. A real change of electronic state at a given structure shows against its single point, and is then listed as a doubt."}, "known_errors": ["This sort of step missed our check against measurements. Against 4 measured apparent activation energies, of silanes with silica's OH and of water with Al–CH₃, with zero-point terms added, r²SCAN+rVV10 was off by 0.27 eV on average (31% of their mean size), and too low in 2. On the same structures the error was 0.26 eV (30%) in HSE06-D3(BJ), 0.28 eV (33%) in rev-vdW-DF2, 0.48 eV (56%) in RPBE. Of 5 differences over 0.3 eV between those cases, r²SCAN+rVV10 had the right sign in 3, and was off by 0.45 eV (55%) on average. One reference was measured in supercritical CO₂, and one is our slope through two measured rates. No barrier of a metal precursor, or on a nitride, was checked. As a rough test of energies, one molecule's ligand exchanges in r²SCAN+rVV10 released this share of a whole cycle's measured heat, which includes the film's condensation: 72% for Al₂O₃.", "In 97 random steps of this kind, searched with one potential, a second search with twice the tries found a path more than 0.1 eV lower, or one with no barrier, in 16, where barriers averaged 0.9 eV. Three slower ones hadn't ended, and neither search can find a mechanism that wasn't among its routes.", "On our structures, mostly of non-metals, VASP's single points repeated 133 of r²SCAN+rVV10's barriers to 0.008 eV on average (1% of their mean size), and 159 reaction energies to 0.012 eV (1%). A finer k-mesh moved such values by under 0.01 eV on average (under 1%), and by 0.17 eV at most.", "Energies are electronic ones, extrapolated to no smearing, with no zero-point, thermal or entropy terms and no spin–orbit coupling. They hold for this slab and coverage, and the slab's size wasn't varied for this case."], "reacting_bonds": {"where_the_product's_search_began": "at an OH bonded to three Al, with that group's own hydrogen", "bonds_to_form": ["H157–C170", "Mg169–O145"], "bonds_to_break": ["O145–H157"], "bonds_free_to_break_or_stay": ["Mg169–C170", "Mg169–C171", "Mg169–C172", "Mg169–C173", "Mg169–C174"]}, "outcome": "No path for this step was found, so the barrier is unknown. One search ended thus: “The search hadn't ended after 540 DFT calculations.” The surface after the step is the product that the potential put first, relaxed by DFT. The lowest product found is another.", "values": [{"quantity": "barrier", "definition": "No path was found.", "eV": null}, {"quantity": "adsorption energy", "definition": "The energy of the adsorbed complex less that of the reactants apart. It's negative where the gas binds, before it reacts. Only places near the reacting sites were searched.", "eV": {"r²SCAN+rVV10": -0.31, "HSE06-D3(BJ)": -0.38, "rev-vdW-DF2": -0.27, "RPBE": 0.17, "ωB97M-V": -0.35}, "agreement": "The slab's 4 methods with dispersion agree on the sign, and span 0.11 eV, or 35% of r²SCAN+rVV10's value. RPBE, without dispersion, has the opposite sign to r²SCAN+rVV10."}, {"quantity": "reaction energy", "definition": "The energy of the products apart less that of the reactants apart. It's negative where the step releases energy.", "eV": null, "withheld_because": ["The surface after the step isn't the equation's product, since Mg169–O145 parted again as it relaxed."]}, {"quantity": "reaction energy to the lowest product found", "definition": "The same equation's energy, to the lowest product of a separate search over sites and conformers, which a learned potential proposed and DFT relaxed. No path to that product was calculated. Its route or site, before it relaxed: at an O atom bonded to three Al, with the proton of a neighbour, an OH bonded to three Al. In it O137 is bonded to Al154, Al121, Al115 and Mg169; O141 is bonded to Al151, Al122 and Al115; Mg169 is bonded to C173, C172, O137, Cl163, Cl168 and Cl164.", "eV": null}], "states": {"about": "All of these are r²SCAN+rVV10's, unless a key names another method. An atom's number is its place in the cell, and a bonded neighbour is any atom within about 1.3 times the sum of the covalent radii, which at a saddle can be a mere contact. Energies count from the surface before the step, with any arriving gas far away. Stiff vibrations are the harmonic ones above 1300 cm⁻¹, of the atoms around the reacting bonds alone. A slab's gap and edges are those of the whole thin slab at its k-points, surface states and underside included, so they aren't the material's own. Where a molecule has no bound empty level, its LUMO is a state of its box. The dipole is the whole cell's, and is positive where its positive end is on top.", "in_order": [{"state": "the surface before the step", "is": "a minimum", "lengths_Å": {"O145–H157": 0.97}, "stiff_vibrations_per_cm": [3631], "bonded_neighbours_Å": {"O145": "H157 0.97, Al152 1.84, Al120 1.93, Al116 2.12", "H157": "O145 0.97"}, "bader_charges_e": {"O145": -1.52, "H157": 0.62}, "gap_eV": {"r²SCAN+rVV10": 5.96, "HSE06-D3(BJ)": 6.88}, "band_edges_from_the_vacuum_eV": {"r²SCAN+rVV10": {"highest_filled": -8.77, "lowest_empty": -2.81}, "HSE06-D3(BJ)": {"highest_filled": -9.45, "lowest_empty": -2.58}}, "dipole_e_Å": -0.01}, {"state": "the arriving gas", "is": "a molecule of MgC₁₀H₁₀", "lengths_Å": {"Mg169–C170": 2.32, "Mg169–C171": 2.32, "Mg169–C172": 2.32, "Mg169–C173": 2.32, "Mg169–C174": 2.32}, "bonded_neighbours_Å": {"Mg169": "10 C at 2.32 to 2.32", "C170": "H175 1.08, C174 1.42, C171 1.42, Mg169 2.32", "C171": "H176 1.08, C172 1.42, C170 1.42, Mg169 2.32", "C172": "H177 1.08, C173 1.42, C171 1.42, Mg169 2.32", "C173": "H178 1.08, C174 1.42, C172 1.42, Mg169 2.32", "C174": "H179 1.08, C173 1.42, C170 1.42, Mg169 2.32"}, "bader_charges_e": {"Mg169": 1.71, "C170": -0.2, "C171": -0.2, "C172": -0.2, "C173": -0.2, "C174": -0.2}, "homo_lumo_gap_eV": {"r²SCAN+rVV10": 5.27, "HSE06-D3(BJ)": 5.42}}, {"state": "the adsorbed complex", "is": "a minimum off the path, the lowest that was found with the gas whole, which may lie at another site", "energy_eV": -0.31, "lengths_Å": {"Mg169–C170": 2.33, "Mg169–C171": 2.33, "Mg169–C172": 2.32, "Mg169–C173": 2.32, "Mg169–C174": 2.33, "Mg169–Cl164": 3.91, "H189–Cl167": 2.93}, "bonded_neighbours_Å": {"Cl164": "Al152 2.09", "Cl167": "Al150 2.09", "Mg169": "10 C at 2.32 to 2.33", "C170": "H175 1.08, C171 1.42, C174 1.42, Mg169 2.33", "C171": "H176 1.08, C170 1.42, C172 1.42, Mg169 2.33", "C172": "H177 1.08, C173 1.42, C171 1.42, Mg169 2.32", "C173": "H178 1.08, C172 1.42, C174 1.42, Mg169 2.32", "C174": "H179 1.08, C173 1.42, C170 1.42, Mg169 2.33", "H189": "C184 1.08"}, "bader_charges_e": {"Cl164": -0.83, "Cl167": -0.82, "Mg169": 1.71, "C170": -0.2, "C171": -0.2, "C172": -0.2, "C173": -0.2, "C174": -0.2, "H189": 0.03, "sum over the atoms from the gas": 0.0}, "gap_eV": {"r²SCAN+rVV10": 2.67, "HSE06-D3(BJ)": 3.33}, "dipole_e_Å": 0.01}, {"state": "the surface after the step", "is": "a minimum", "lengths_Å": {"Mg169–O145": 4.16}, "bonded_neighbours_Å": {"O145": "Al152 1.72, Al120 1.79, Al116 1.86", "Mg169": "C184 2.31, C183 2.32, C180 2.33, C181 2.33, C182 2.33, Cl164 2.53, Cl166 2.60, Cl167 2.70"}, "bader_charges_e": {"O145": -1.72, "Mg169": 1.74}, "gap_eV": {"r²SCAN+rVV10": 3.73, "HSE06-D3(BJ)": 4.4}, "band_edges_from_the_vacuum_eV": {"r²SCAN+rVV10": {"highest_filled": -6.21, "lowest_empty": -2.48}, "HSE06-D3(BJ)": {"highest_filled": -6.66, "lowest_empty": -2.26}}, "dipole_e_Å": 0.47, "other_bonds_since_the_reactants": "Cl164–Mg169, Cl166–Mg169 and Cl167–Mg169 formed"}, {"state": "the leaving gas", "is": "a molecule of C₅H₆", "lengths_Å": {"H157–C170": 1.1}, "bonded_neighbours_Å": {"H157": "C170 1.10", "C170": "H175 1.10, H157 1.10, C171 1.50, C174 1.50", "C171": "H176 1.08, C172 1.35, C170 1.50", "C172": "H177 1.08, C171 1.35, C173 1.46", "C173": "H178 1.08, C174 1.35, C172 1.46", "C174": "H179 1.08, C173 1.35, C170 1.50"}, "bader_charges_e": {"H157": 0.03, "C170": 0.02, "C171": -0.05, "C172": -0.04, "C173": -0.04, "C174": -0.05}, "homo_lumo_gap_eV": {"r²SCAN+rVV10": 4.15, "HSE06-D3(BJ)": 5.0}}]}, "structures": {"about": "Positions in Å of the reacting groups and the atoms that hold them, with the vacuum along +z. The slab is periodic in its plane, so two bonded atoms may be printed a cell apart. The minima and saddles are r²SCAN+rVV10's.", "the surface before the step": "Al116 -2.73 6.74 14.00; Al120 -0.84 4.58 14.34; O145 -1.21 6.17 15.36; Al152 0.15 7.29 15.90; H157 -1.75 6.06 16.16; Cl164 0.16 7.38 17.98; Cl166 -3.46 4.26 17.98; Cl167 -4.36 8.93 17.98", "the surface after the step": "Al116 -2.66 6.70 14.07; Al120 -0.85 4.62 14.35; O145 -1.26 6.14 15.17; Al152 -0.03 7.19 15.77; Cl164 -0.28 7.24 17.96; Cl166 -3.29 4.55 18.02; Cl167 -4.21 8.58 17.99; Mg169 -2.50 6.79 19.09; C180 -2.84 5.68 21.10; C181 -1.52 6.19 21.11; C182 -1.60 7.60 21.07; C183 -2.97 7.97 21.03; C184 -3.74 6.78 21.04; H185 -3.12 4.64 21.14; H186 -0.62 5.60 21.16; H187 -0.76 8.28 21.08; H188 -3.35 8.98 21.01; H189 -4.82 6.72 21.04"}, "run_times": ["search for the step's paths with the learned potential PET-MAD and D3(BJ) (189 atoms): 30,501 s on 16 vCPUs (AMD EPYC).", "first guesses at the step's saddles with the learned potential PET-MAD and D3(BJ), 2 runs (189 atoms): 691 to 1,196 s each on 16 vCPUs (AMD EPYC, Intel Xeon).", "searches for saddles and their ends with a learned potential, and not DFT, 5 runs (189 atoms): 45 to 645 s each on one shared H100.", "relaxations with a learned potential, and not DFT, 3 runs (178 to 189 atoms): 39 to 66 s each on one shared H100.", "checks of the proposed structures with the learned potential PET-MAD and D3(BJ), 3 runs (189 atoms): 76 to 348 s each on 8 vCPUs (AMD EPYC, Intel Xeon).", "r²SCAN+rVV10 relaxation in our DFT code, with the learned potential PET-MAD choosing the steps, 12 runs (168 to 189 atoms): 51 to 456 s each on 16 vCPUs (AMD EPYC, Intel Xeon).", "r²SCAN+rVV10 single point in our DFT code, with a search for lower electronic states, 12 runs (168 to 189 atoms): 68 to 189 s each on 16 vCPUs (AMD EPYC, AMD EPYC 9755, Intel Xeon, Intel Xeon 6975P-C, Intel Xeon Platinum 8488C).", "r²SCAN+rVV10 relaxation of a molecule in our DFT code, with the learned potential PET-MAD choosing the steps, 3 runs (11 to 21 atoms): 25 to 46 s each on 8 vCPUs (AMD EPYC, Intel Xeon).", "r²SCAN+rVV10 single point of a molecule in our DFT code, with a search for lower electronic states, 3 runs (11 to 21 atoms): 49 to 83 s each on 8 vCPUs (AMD EPYC, Intel Xeon).", "r²SCAN+rVV10 search for saddles and their ends in our DFT code, with the learned potential PET-MAD choosing the steps, 2 runs (189 atoms): 3,147 to 18,209 s each on 16 vCPUs (AMD EPYC, Intel Xeon).", "search for the lowest product with the learned potential PET-MAD and D3(BJ) (189 atoms): 777 s on 16 vCPUs (AMD EPYC).", "rev-vdW-DF2 single point in our DFT code, with a search for lower electronic states, 5 runs (168 to 189 atoms): 41 to 123 s each on 16 vCPUs (AMD EPYC, AMD EPYC 9755, Intel Xeon, Intel Xeon Platinum 8488C).", "RPBE single point in our DFT code, with a search for lower electronic states, 5 runs (168 to 189 atoms): 46 to 70 s each on 16 vCPUs (AMD EPYC 9755, Intel Xeon).", "HSE06-D3(BJ) single point in our DFT code, with a search for lower electronic states, 5 runs (168 to 189 atoms): 18 to 20 s each on one H100.", "ωB97M-V single point in our DFT code, with a search for lower electronic states, 5 runs (168 to 189 atoms): 34 to 40 s each on one H100.", "rev-vdW-DF2 single point of a molecule in our DFT code, with a search for lower electronic states, 2 runs (11 to 21 atoms): 24 to 35 s each on 8 vCPUs (AMD EPYC, Intel Xeon).", "RPBE single point of a molecule in our DFT code, with a search for lower electronic states, 2 runs (11 to 21 atoms): 14 to 21 s each on 8 vCPUs (AMD EPYC, Intel Xeon).", "HSE06-D3(BJ) single point of a molecule in our DFT code, with a search for lower electronic states (21 atoms): 9 s on one H200.", "ωB97M-V single point of a molecule in our DFT code, with a search for lower electronic states (21 atoms): 16 s on one H200.", "HSE06-D3(BJ) single point of a molecule in our DFT code, with a search for lower electronic states (11 atoms): 39 s on 8 vCPUs (Intel Xeon).", "ωB97M-V single point of a molecule in our DFT code, with a search for lower electronic states (11 atoms): 94 s on 8 vCPUs (Intel Xeon).", "r²SCAN+rVV10 force constants by finite differences in our DFT code, 4 runs (168 to 189 atoms): 835 to 2,164 s each on 16 vCPUs (AMD EPYC 9755, Intel Xeon).", "r²SCAN+rVV10 force constants by finite differences in our DFT code, 2 runs (11 to 21 atoms): 198 to 360 s each on 8 vCPUs (AMD EPYC).", "search for the step's paths with the learned potential PET-MAD and D3(BJ) (189 atoms): 15,785 s on 32 vCPUs (Intel Xeon).", "turning groups about their bonds, with no energies: 3 s on 4 vCPUs (Intel Xeon)."]}